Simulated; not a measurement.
{"formula": "HgUCl5", "space_group": "Imma", "property": "magnetic ground state among collinear orders", "method": {"name": "r²SCAN+rVV10", "program": "dft", "known_error": "On compounds of Ce, Yb and the actinides in our tests, it told rightly whether a magnet has a net moment or is an antiferromagnet in 29 of 41, and gave moments to 30 of 43 that have no magnetic order. Its competing phases and elements may have used any of our builds. Put on one zero, their energies agreed within 0.13 meV per atom in nine of ten, but about one magnetic run in fifty ended in another state."}, "notes": ["The moments are spins alone, and a site's is that within a sphere whose radius is about 0.4 of its atom's shortest bond.", "A label such as Cl3 counts that element's sites, in the structure's order.", "The values with spin–orbit coupling rest on a further run, with no atom moved and the spins started along c. All the others leave it out. A small change in an actinide's spin doesn't show that the coupling matters little.", "A partly filled 5f shell has several states in r²SCAN, and a calculation can end in one that is up to 0.1 eV per atom above the lowest, with another gap and another ranking of the magnetic orders. In our tests against measurement, r²SCAN bound uranium's fluorides and chlorides too strongly, by 0.06 to 0.24 eV per atom, and most at its highest valences.", "The moments on uranium are the spins alone, without the orbital moment, which opposes the spin and is usually as large or larger. The real moments on uranium, and their order, may be quite different, or they may vanish.", "r²SCAN puts the filled 5f levels of uranium too high and the empty ones too low, so the real gap may be much wider than r²SCAN's, as it was by 1.5 to 2 eV in our tests of three dioxides.", "With spin–orbit coupling a gap in r²SCAN+rVV10 is usually too narrow, so it needn't be nearer the real one than the gap without."], "caution": "Some of these results are doubtful; see the notes after them.", "structure": {"cell": {"a": 9.76, "b": 10.078, "c": 9.879}, "sites": [["Hg", "4e", 0, 0.25, 0.4528], ["U", "4a", 0, 0, 0], ["Cl", "4e", 0, 0.25, 0.0964], ["Cl", "8f", 0.2537, 0, 0], ["Cl", "8h", 0, 0.0735, 0.7612]], "relaxed_in": "r²SCAN+rVV10", "starting_structure": "a calculated one from the Alexandria database"}, "values": {"magnetic_order": "antiferromagnetic", "kind_of_order_is_decided_in_this_method": false, "net_moment_μB_per_formula_unit": 0.0, "site_moments_μB": {"U": [1.13, -1.13], "Cl3": [0.05, -0.05], "Cl2": [0.05, -0.05]}, "with_spin_orbit": {"sizes_of_spin_moments_μB": {"U": 1.03}}, "without_it_on_the_same_k_points": {"sizes_of_spin_moments_μB": {"U": 1.13}}, "list_of_orders": [{"order": "the ground state's order (spins opposed in all of the U–U pairs at 5.04 Å and none at 6.94 Å)", "energy_meV_per_magnetic_atom": -1.0}, {"order": "spins opposed in none of the U–U pairs at 5.04 Å and half at 6.94 Å", "energy_meV_per_magnetic_atom": -0.9}, {"order": "spins opposed in none of the U–U pairs at 5.04 Å and all at 6.94 Å", "energy_meV_per_magnetic_atom": -0.5}, {"order": "spins opposed in half of the U–U pairs at 5.04 Å and half at 6.94 Å", "energy_meV_per_magnetic_atom": -0.3}, {"order": "parallel spins", "energy_meV_per_magnetic_atom": 0}]}, "ground_state": {"method": "r²SCAN+rVV10", "program": "dft", "energy_above_hull_meV_per_atom": 193}, "notes_on_the_results": {"notes": ["By their coarse meshes of k-points, the list's energies can be several meV off.", "The crystal's relaxation began in space group C2/c with 14 atoms in the primitive cell, and ended within 0.03 Å of the higher symmetry of space group Imma.", "The crystal's strongest bonds, judged by their lengths, formed chains before its relaxation, and now form a three-dimensional network.", "The magnetic order is undecided, since the lowest states are too close to rank with confidence. One of them has a net moment of 1.0 μB per formula unit, and the values are for another. Spins are opposed in all of the U–U pairs at 5.04 Å and in none at 6.94 Å. The spins form alternating (010) layers, 5.0 Å apart.", "This is the lowest state found from 13 collinear starts. The list's distances and energies, per U, are from rougher runs with fewer k-points, on the structure relaxed from parallel spins. With the two compared states relaxed and with the full k-points, this state lies 1.0 meV per U below parallel spins. The gap depends on the order: in r²SCAN+rVV10 and on the same k-points, another state, with a net moment of 1.0 μB per formula unit, has a gap that is 0.20 eV narrower. The list leaves out further states, from −0.1 up.", "The ground state's band edges weren't searched for again with spin–orbit coupling, so its gap with that may be too wide."]}}